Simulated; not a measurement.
{"series": "Core levels of the products of the adsorption of O3 on TiN(111)", "what_changes": "how the surface is ended", "about": "These values are gathered from the members' own records, and the series may have further members that aren't given here. A pair of members is compared in the methods that have both. The methods disagree on it if two put it in opposite orders, each by more than any stated margin, and it's otherwise too close to tell if one is within that margin. Signs are counted likewise. A percentage is null where the mean size is within the margin. Agreement between methods doesn't show that they're right.", "quantities": [{"quantity": "O 1s binding energy from the Fermi level, in eV", "methods_and_checks": ["Plane-wave PAW DFT in VASP 6.6.1, as the difference of total energies with and without a core hole, corrected on a surface for the hole's periodic images. Each functional takes the same structure, which r²SCAN+rVV10 in our DFT code relaxed, mostly from a learned potential's proposal. Each element's binding energies are tied to one measured line, so the functionals' agreement on their size shows little, and it's their changes between members that test them. The runs have a frozen core, and on our test molecules r²SCAN's 2p shifts of Al, Si, P and S were on average 6 to 7% larger than all-electron PySCF's, by up to 0.6 eV, and some metals' were off by as large a share or more. A small shift whose initial- and final-state parts nearly cancel can be off by a larger one. A member with unlike atoms of an element gives the sort that its note names. Unless the quantity names an element, that atom can be of another element from one member to the next, as the one that binds comes first. Outside metals each face has its own zero, its vacuum level, so a change of binding energy between faces includes that of their potentials, and spectra wouldn't show it as it stands. Members can differ in their site and coverage, and their own records have the known errors."], "members": [{"member": "TiN(111), with a full layer of NH in the places of the next N", "note": "1s of O, bonded to Ti of the surface; its sort is unchecked against measurements", "r²SCAN": 528.7, "RPBE": 528.7, "PBEsol": 528.84}, {"member": "TiN(111), with a full layer of O in the places of the next N, and H on one O in three", "note": "1s of O, bonded to 3 Ti of the surface; its sort is unchecked against measurements", "r²SCAN": 530.66, "RPBE": 530.5, "PBEsol": 530.7}], "agreement": {"margin": 0.1, "all methods": {"on_each_member's_sign": {"agree": 2, "disagree": 0}, "on_each_pair's_order": {"agree": 1, "disagree": 0}}, "RPBE against r²SCAN": {"on_each_member's_sign": {"agree": 2, "disagree": 0}, "on_each_pair's_order": {"agree": 1, "disagree": 0}, "mean_difference": -0.08, "mean_absolute_difference_as_percent_of_the_mean_size": 0.0, "mean_absolute_difference_in_changes_between_members_as_percent_of_their_mean_size": 8.2}, "PBEsol against r²SCAN": {"on_each_member's_sign": {"agree": 2, "disagree": 0}, "on_each_pair's_order": {"agree": 1, "disagree": 0}, "mean_difference": 0.09, "mean_absolute_difference_as_percent_of_the_mean_size": 0.0, "mean_absolute_difference_in_changes_between_members_as_percent_of_their_mean_size": 5.1}}}, {"quantity": "shift from free O3's O bonded to O, in eV", "methods_and_checks": ["Plane-wave PAW DFT in VASP 6.6.1, as the difference of total energies with and without a core hole, corrected on a surface for the hole's periodic images. Each functional takes the same structure, which r²SCAN+rVV10 in our DFT code relaxed, mostly from a learned potential's proposal. Each element's binding energies are tied to one measured line, so the functionals' agreement on their size shows little, and it's their changes between members that test them. The runs have a frozen core, and on our test molecules r²SCAN's 2p shifts of Al, Si, P and S were on average 6 to 7% larger than all-electron PySCF's, by up to 0.6 eV, and some metals' were off by as large a share or more. A small shift whose initial- and final-state parts nearly cancel can be off by a larger one. A member with unlike atoms of an element gives the sort that its note names. Unless the quantity names an element, that atom can be of another element from one member to the next, as the one that binds comes first. Outside metals each face has its own zero, its vacuum level, so a change of binding energy between faces includes that of their potentials, and spectra wouldn't show it as it stands. Members can differ in their site and coverage, and their own records have the known errors."], "members": [{"member": "TiN(111), with a full layer of NH in the places of the next N", "note": "1s of O, bonded to Ti of the surface; counted from free O3's O bonded to O; its sort is unchecked against measurements", "r²SCAN": -10.61, "RPBE": -10.49, "PBEsol": -10.39}, {"member": "TiN(111), with a full layer of O in the places of the next N, and H on one O in three", "note": "1s of O, bonded to 3 Ti of the surface; counted from free O3's O bonded to O; its sort is unchecked against measurements", "r²SCAN": -7.61, "RPBE": -7.73, "PBEsol": -7.52}], "agreement": {"margin": 0.1, "all methods": {"on_each_member's_sign": {"agree": 2, "disagree": 0}, "on_each_pair's_order": {"agree": 1, "disagree": 0}}, "RPBE against r²SCAN": {"on_each_member's_sign": {"agree": 2, "disagree": 0}, "on_each_pair's_order": {"agree": 1, "disagree": 0}, "mean_difference": 0.0, "mean_absolute_difference_as_percent_of_the_mean_size": 1.3, "mean_absolute_difference_in_changes_between_members_as_percent_of_their_mean_size": 8.0}, "PBEsol against r²SCAN": {"on_each_member's_sign": {"agree": 2, "disagree": 0}, "on_each_pair's_order": {"agree": 1, "disagree": 0}, "mean_difference": 0.155, "mean_absolute_difference_as_percent_of_the_mean_size": 1.7, "mean_absolute_difference_in_changes_between_members_as_percent_of_their_mean_size": 4.3}}}, {"quantity": "shift from the substrate's own line, of a surface atom that the species has changed, in eV", "methods_and_checks": ["Plane-wave PAW DFT in VASP 6.6.1, as the difference of total energies with and without a core hole, corrected on a surface for the hole's periodic images. Each functional takes the same structure, which r²SCAN+rVV10 in our DFT code relaxed, mostly from a learned potential's proposal. Each element's binding energies are tied to one measured line, so the functionals' agreement on their size shows little, and it's their changes between members that test them. The runs have a frozen core, and on our test molecules r²SCAN's 2p shifts of Al, Si, P and S were on average 6 to 7% larger than all-electron PySCF's, by up to 0.6 eV, and some metals' were off by as large a share or more. A small shift whose initial- and final-state parts nearly cancel can be off by a larger one. A member with unlike atoms of an element gives the sort that its note names. Unless the quantity names an element, that atom can be of another element from one member to the next, as the one that binds comes first. Outside metals each face has its own zero, its vacuum level, so a change of binding energy between faces includes that of their potentials, and spectra wouldn't show it as it stands. Members can differ in their site and coverage, and their own records have the known errors."], "members": [{"member": "TiN(111), with a full layer of NH in the places of the next N", "note": "2p3/2 of surface Ti bonded to 2 N, and to 3 O of the species; its sort is unchecked against measurements", "r²SCAN": 0.62, "RPBE": 0.43, "PBEsol": 0.35}, {"member": "TiN(111), with a full layer of O in the places of the next N, and H on one O in three", "note": "2p3/2 of surface Ti bonded to 3 O, and to 2 O of the species; its sort is unchecked against measurements", "r²SCAN": 1.38, "RPBE": 1.19, "PBEsol": 1.12}], "agreement": {"margin": 0.1, "all methods": {"on_each_member's_sign": {"agree": 2, "disagree": 0}, "on_each_pair's_order": {"agree": 1, "disagree": 0}}, "RPBE against r²SCAN": {"on_each_member's_sign": {"agree": 2, "disagree": 0}, "on_each_pair's_order": {"agree": 1, "disagree": 0}, "mean_difference": -0.19, "mean_absolute_difference_as_percent_of_the_mean_size": 19.0, "mean_absolute_difference_in_changes_between_members_as_percent_of_their_mean_size": 0.0}, "PBEsol against r²SCAN": {"on_each_member's_sign": {"agree": 2, "disagree": 0}, "on_each_pair's_order": {"agree": 1, "disagree": 0}, "mean_difference": -0.265, "mean_absolute_difference_as_percent_of_the_mean_size": 26.5, "mean_absolute_difference_in_changes_between_members_as_percent_of_their_mean_size": 1.3}}}]}